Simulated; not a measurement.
{"reaction": "NbCl3 → NbCl2 + Cl", "what": "Loss of Cl from niobium trichloride as a radical, in the gas", "about": "Each species is calculated as one uncharged molecule in vacuum, in its lowest form found, whatever its form in a real solid, liquid or vapour. Molecules are chosen to fill series, and some have never been made.", "series": ["Loss of Cl from MCl3 as a radical, in the gas", "Loss of X from NbX3 as a radical, in the gas", "Loss of Cl from NbClₙ as a radical, in the gas"], "method": {"program": "The DFT code, in Gaussian basis sets, with all electrons and scalar relativity (X2C).", "structures": "Shapes, conformers and spins were searched with the learned potential OrbMol-v2. The lowest few of each spin were then relaxed in PBE0-D3(BJ), which also gave the harmonic vibrations. That used x2c-TZVPPall on C and H, and the energies' basis on other atoms.", "energies": "Single points on those structures, each with a search for lower electronic states, in x2c-TZVPPall (quadruple zeta from K on) with added diffuse functions, and with no counterpoise correction. Open shells are unrestricted, and so is a singlet where that lowers it. Each species has the spin that is lowest in ωB97M-V, which is the main method. ωB97M(2) is a double hybrid. Its second-order term can fail badly for a partly filled d shell, above all in the first row.", "CCSD(T)": "On restricted Hartree–Fock orbitals, in x2c-TZVPPall, plus MP2's change on going to x2c-QZVPPall with added diffuse functions. Hf to Hg instead have cc-pwCVTZ-PP and cc-pwCVQZ-PP, with core potentials. The valence is correlated, with any shells just under it, and the rest is frozen. It isn't extrapolated to a complete basis.", "thermal_terms": "An ideal gas at 1 bar, of rigid rotors with PBE0-D3(BJ)'s unscaled harmonic vibrations. The entropy of modes under about 100 cm⁻¹ is damped by Grimme's formula. Only one conformer counts, so entropies and free energies of floppy molecules are rough. All the methods share these terms, and the spin–orbit shift.", "charges_and_bond_orders": "Intrinsic charges and spin populations come from the DFT code's own form of intrinsic atomic orbitals, and bond orders are Wiberg–Mayer indices in similar orbitals.", "spin_orbit_coupling": "Its shift is that of self-consistent two-component PBE0, in a triple-zeta basis with spin–orbit core potentials on heavy atoms. A light degenerate radical has its first-order lowering instead, and a free F, Cl or Br atom has its hydride's shift plus that lowering (an atom's from the DFT code's built-in PBE atom)."}, "check_against_measurements": "This reaction counts as unchecked, as the check had too few cases like it. On 30 measured transition metals' bond enthalpies (nearly all to F, Cl or methyl, and none of them to Zr or Hf), ωB97M-V is off by a mean of 18 kJ/mol (4.8%), and passes the marks that were set beforehand.", "check_of_the_search": "Of 139 random reactions that were searched again, with 2.5 times the effort and other random starts, 0 of 263 species and 2 of 32 saddles came out over 4 kJ/mol lower. The largest fall in a barrier was 41 kJ/mol (13%). The reaction enthalpies moved by a mean of 0.1 kJ/mol (0.04%). That leaves out 1 whose repeat hadn't ended.", "products_less_reactants": {"enthalpy_at_298_K_kJ_per_mol": {"ωB97M-V": 420.3, "PBE0-D3(BJ)": 418.0, "r²SCAN-D4": 426.9, "ωB97M(2)": 414.3, "CCSD(T)": 408.9}, "agreement": "The 5 values agree on its sign. They span 18 kJ/mol, or 4% of ωB97M-V's.", "its_parts_kJ_per_mol": {"ωB97M-V electronic energy": 425.8, "spin–orbit shift": -3.5, "PBE0-D3(BJ) zero-point energy": -3.5, "heating to 298 K": 1.5}, "PBE0-D3(BJ)_entropy_at_298_K_J_per_mol_K": 117, "ωB97M-V_Gibbs_energy_at_1_bar_kJ_per_mol": {"298 K": 385, "500 K": 360, "700 K": 335}, "D3(BJ)_dispersion's_part_of_PBE0's_value_kJ_per_mol": 5.5}, "the_broken_bond_in_PBE0-D3(BJ)": {"ligand": "Cl", "distances_Å": {"Nb–Cl": 2.283}, "bond_order": 1.01, "relaxed_force_constant_N_per_m": 211, "ligand's_intrinsic_charge_e": -0.35, "ligand's_Bader_charge_e": -0.58, "electronic_energy_to_part_the_unrelaxed_fragments_kJ_per_mol": 439, "their_relaxation_afterwards_kJ_per_mol": {"the rest": -16, "the ligand": 0}}, "ceilings_on_the_rate": {"method": "A rough ceiling, as no path was searched: the equilibrium constant, times the rate at which the two products would rejoin if every collision of hard spheres 5 Å across did so, and at most kT/h. A barrier to rejoining, a change of spin or the need to line up makes the real rate lower, perhaps by powers of ten. It's the forward rate alone, in the high-pressure limit, so a small molecule at a reactor's pressure can be far slower, and a surface far faster. The rates aren't checked against measurements, and an error of 10 kJ/mol changes one 8-fold at 300 °C. The methods share their entropies, whose error can be tenfold too, and isn't in the spread.", "200 °C": {"log10_of_the_rate_per_s": {"ωB97M-V": -30.3, "PBE0-D3(BJ)": -30.0, "r²SCAN-D4": -31.0, "ωB97M(2)": -29.6, "CCSD(T)": -29.0}, "spread_across_methods_in_powers_of_ten": 2.0, "in_ωB97M-V": {"set_by": "the products' parting", "ΔH_kJ_per_mol": 420, "log10_of_the_prefactor_of_exp(−ΔH/RT)_per_s": 16.1}}, "300 °C": {"log10_of_the_rate_per_s": {"ωB97M-V": -22.2, "PBE0-D3(BJ)": -22.0, "r²SCAN-D4": -22.8, "ωB97M(2)": -21.7, "CCSD(T)": -21.2}, "spread_across_methods_in_powers_of_ten": 1.6, "in_ωB97M-V": {"set_by": "the products' parting", "ΔH_kJ_per_mol": 420, "log10_of_the_prefactor_of_exp(−ΔH/RT)_per_s": 16.1}}, "400 °C": {"log10_of_the_rate_per_s": {"ωB97M-V": -16.5, "PBE0-D3(BJ)": -16.3, "r²SCAN-D4": -17.0, "ωB97M(2)": -16.0, "CCSD(T)": -15.6}, "spread_across_methods_in_powers_of_ten": 1.4, "in_ωB97M-V": {"set_by": "the products' parting", "ΔH_kJ_per_mol": 420, "log10_of_the_prefactor_of_exp(−ΔH/RT)_per_s": 16.1}}}, "species": [{"species": "NbCl3", "name": "niobium trichloride", "formula": "Cl3Nb", "spin": "triplet", "⟨S²⟩_in_ωB97M-V": 2.005, "spins_tried": ["singlet", "triplet"], "electronic_energies_of_other_low_spins_over_this_one_kJ_per_mol": {"broken-symmetry singlet (a mixture of spins, with ⟨S²⟩ = 0.77 in ωB97M-V)": {"ωB97M-V": 16.1, "PBE0-D3(BJ)": 22.2, "r²SCAN-D4": 16.5, "ωB97M(2)": 19.9}}, "starts_relaxed": {"by the learned potential": 34, "by DFT, until clearly higher": 10}, "in_PBE0-D3(BJ)": {"bonds_to_the_centre": [{"ligand": "Cl", "count": 2, "distances_Å": {"Nb–Cl": 2.283}, "bond_order": 1.01, "relaxed_force_constant_N_per_m": 211, "ligand's_intrinsic_charge_e": -0.35}, {"ligand": "Cl", "count": 1, "distances_Å": {"Nb–Cl": 2.264}, "bond_order": 1.05, "relaxed_force_constant_N_per_m": 260, "ligand's_intrinsic_charge_e": -0.32}], "angles_degrees": {"Cl–Nb–Cl": [110, 125]}, "centre's_charge_e": {"intrinsic": 1.02, "Bader": 1.74}, "centre's_intrinsic_spin_population": 2.01, "dipole_moment_D": 0.95, "highest_filled_level_eV": -6.39, "orbital_gap_eV": 2.85, "zero_point_energy_kJ_per_mol": 8.4, "entropy_at_298_K_J_per_mol_K": 355, "strongest_harmonic_infrared_bands_[cm⁻¹,km/mol]": [[381, 195], [447, 127]], "atoms_Å": "Nb 0.000 0.000 0.000; Cl 1.043 -1.493 -1.377; Cl 0.012 2.247 -0.273; Cl -1.061 -1.104 1.693"}}, {"species": "NbCl2", "name": "niobium dichloride", "formula": "Cl2Nb", "spin": "quartet", "⟨S²⟩_in_ωB97M-V": 3.758, "spins_tried": ["doublet", "quartet"], "electronic_energies_of_other_low_spins_over_this_one_kJ_per_mol": {"broken-symmetry doublet (a mixture of spins, with ⟨S²⟩ = 1.68 in ωB97M-V)": {"ωB97M-V": 50.0, "PBE0-D3(BJ)": 57.0, "r²SCAN-D4": 48.2, "ωB97M(2)": 59.5}}, "starts_relaxed": {"by the learned potential": 18, "by DFT, until clearly higher": 6}, "in_PBE0-D3(BJ)": {"bonds_to_the_centre": [{"ligand": "Cl", "count": 2, "distances_Å": {"Nb–Cl": 2.291}, "bond_order": 0.98, "relaxed_force_constant_N_per_m": 233, "ligand's_intrinsic_charge_e": -0.39}], "angles_degrees": {"Cl–Nb–Cl": [162]}, "centre's_charge_e": {"intrinsic": 0.77, "Bader": 1.26}, "centre's_intrinsic_spin_population": 3.1, "dipole_moment_D": 0.68, "highest_filled_level_eV": -6.41, "orbital_gap_eV": 3.4, "zero_point_energy_kJ_per_mol": 4.9, "entropy_at_298_K_J_per_mol_K": 307, "strongest_harmonic_infrared_bands_[cm⁻¹,km/mol]": [[362, 3], [422, 168]], "atoms_Å": "Nb 0.000 0.000 0.000; Cl 2.209 0.100 0.597; Cl -2.024 0.485 -0.958"}}, {"species": "Cl", "name": "chlorine atom", "formula": "Cl", "smiles": "[Cl]", "spin": "doublet", "⟨S²⟩_in_ωB97M-V": 0.752}], "run_times": ["search over shapes, conformers and spins, with the learned potential OrbMol-v2, 2 runs (3 to 4 atoms): 9 to 16 s each on 4 vCPUs (AMD EPYC).", "PBE0-D3(BJ) relaxations and vibrations, in the DFT code, 3 runs (1 to 4 atoms): 5 to 1,476 s each on 4 vCPUs (AMD EPYC, Intel Xeon).", "single points in four functionals, with PBE0's charges and bond orders, in the DFT code, 5 runs (1 to 4 atoms): 7 to 283 s each on 4 vCPUs (AMD EPYC, Intel Xeon).", "PBE0 single points without and with spin–orbit coupling, in the DFT code, 3 runs (2 to 4 atoms): 3 to 54 s each on 4 vCPUs (AMD EPYC).", "CCSD(T) in a triple-zeta basis, and MP2 in a quadruple-zeta one, in the DFT code, 2 runs (3 to 4 atoms): 78 to 147 s each on 8 vCPUs (AMD EPYC).", "CCSD(T) in a triple-zeta basis, and MP2 in a quadruple-zeta one, in the DFT code (1 atoms): 4 s on 4 vCPUs (AMD EPYC).", "PBE0-D3(BJ) single points of the two unrelaxed fragments, in the DFT code (3 atoms): 7 s on 4 vCPUs (AMD EPYC)."]}